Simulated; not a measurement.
{"formula": "K3ErSb2O6", "space_group": "P-3m1", "property": "effective masses", "method": {"name": "r²SCAN without spin–orbit coupling or phonons, as the bare bands' conductivity masses, averaged over each edge's carriers at 300 K", "program": "Our DFT code and BoltzTraP2 26.3.1", "known_error": "We have no test with 4f electrons in the core, and in our tests against HSE06 with spin–orbit coupling, r²SCAN's mean masses were 8% off for the electrons of 12 semiconductors and 13% off for the holes of nine, which were mostly too light."}, "notes": ["A carrier's mass is the harmonic mean over directions.", "The distance to the next band is the least at one k-point, among the states within 0.1 eV of the edge.", "Real 4f levels, which are left out, can lie within the gap, and then take the place of a band edge.", "The remaining notes are on the crystal's structure and ground state.", "Er is calculated as trivalent, with its 4f electrons held in the core, so their moment and levels are left out. Its PAW file is pslibrary's, regenerated with an added f projector that was set by agreement with VASP.", "The gap in r²SCAN is usually too narrow, but the 4f levels that are left out, above all Pr's and Tb's, can really lie inside a wide gap, and make the real one narrower still.", "The ground state's values with spin–orbit coupling are our DFT code's without it, plus the changes that VASP finds in r²SCAN, since our DFT code can't add it with our PAW files that hold 4f electrons in the core."], "structure": {"cell": {"a": 6.013, "c": 7.076}, "sites": [["K", "1a", 0, 0, 0], ["K", "2d", "1/3", "2/3", 0.3541], ["Er", "1b", 0, 0, 0.5], ["Sb", "2d", "1/3", "2/3", 0.8217], ["O", "6i", 0.1717, 0.8283, 0.6881]], "relaxed_in": "r²SCAN", "starting_structure": "a calculated one from the Alexandria database"}, "values": {"electron_mass_mₑ": 0.77, "electron_masses_by_direction_mₑ": {"in the ab plane": 0.68, "along c": 1.0}, "electron_density_of_states_mass_mₑ": 1.2, "effective_density_of_conduction_states_at_300_K_per_cm3": 3.2e+19, "conduction_bottom_at": "K", "distance_to_the_next_conduction_band_eV": 1.12, "hole_mass_mₑ": 1.3, "hole_masses_by_direction_mₑ": {"in the ab plane": 1.2, "along c": 1.5}, "hole_density_of_states_mass_mₑ": 1.3, "effective_density_of_valence_states_at_300_K_per_cm3": 3.5e+19, "valence_top_at": "Γ", "distance_to_the_next_valence_band_eV": 0.57}, "ground_state": {"method": "r²SCAN", "program": "our DFT code", "energy_above_hull_meV_per_atom": 0, "magnetic_order_without_4f_moments": "none"}, "run_times": {"this_property": ["Our DFT code, r²SCAN single point with band energies (12 atoms, 4×4×4 k-mesh, bands at 38 k-points): 11 s on 4 vCPUs (Intel Xeon).", "Our DFT code, r²SCAN single point with band energies, 4 runs (12 atoms, 4×4×4 k-mesh): from 8 s (bands at 218 k-points) to 17 s (bands at 320 k-points) on 16 vCPUs (Intel Xeon), summing to 49 s.", "BoltzTraP2, band interpolation and Boltzmann transport (12 atoms, 3 bands, 423 irreducible k-points): 3 s on 4 vCPUs (AMD EPYC).", "Together these used 14 vCPU-minutes."]}}